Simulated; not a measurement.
{"formula": "ScAlO3", "space_group": "Pnma", "property": "point defect", "of": {"defect": "Cl on O's site", "site": ["O", "4c", 0.4555, 0.25, 0.6208]}, "method": {"name": "r²SCAN supercell at one k-point, searched from several starting structures in PBEsol, relaxed in VASP, given its energies by single points in our DFT code, corrected for its size, and set against HSE06's band edges", "program": "VASP 6.6.1 for the supercells' structures, with our DFT code for their energies, our DFT code for the band edges and the permittivity, and pydefect 0.10.1 for the correction", "known_error": "Twenty donors' levels were 0.15 eV from measured ones on average, but the seven deeper than 0.1 eV were 0.4 off and the worst 1.4; formation energies were 0.5 eV off for Schottky and Frenkel pairs, nearly all in halides, and a like calculation of neutral oxygen vacancies was 0.8 eV off. All those tests but the oxygen vacancies' had VASP's energies for the supercells, and not our DFT code's. The cells weren't relaxed again in our DFT code, which would usually change the energies only slightly. A capture's relaxation and emission peak are more sensitive to that."}, "notes": ["Charges from +1 to −1 were calculated, in a supercell of 80 atoms whose images lie 9.9 Å apart. There, at one mean-value k-point, away from Γ, VASP relaxed nine defect structures with PBEsol, and then, with r²SCAN, the best at each charge that the defect held. A relaxation stops, often at its first step in the second functional, once it is predicted to gain under 4 meV more in the first or 8 meV in the second, and that gain is counted. One that runs out of steps may have up to 50 meV left. The size correction (after Kumagai and Oba) uses a static permittivity of 16 to 20 by axis. Of two sites it is on the one that is lowest at a charge of +1, by 0.19 eV in PBEsol. Its other charges were started only there, and on another site its levels may differ.", "The remaining notes are on the crystal's structure and ground state.", "The gap in r²SCAN is typically 20 to 30% too narrow, by our tests."], "caution": "Some of these results are doubtful; see the notes after them.", "structure": {"cell": {"a": 5.223, "b": 7.211, "c": 4.929}, "sites": [["Sc", "4c", 0.0695, 0.25, 0.4784], ["Al", "4a", 0, 0, 0], ["O", "4c", 0.4555, 0.25, 0.6208], ["O", "8d", 0.1947, 0.5617, 0.6915]], "relaxed_in": "r²SCAN", "starting_structure": "a measured one from the Crystallography Open Database"}, "values": {"host_band_gap_eV": 6.57, "stable_charges": [1, 0], "further_charges_may_be_stable": true, "transition_levels": [{"charges": "+1/0", "above_valence_band_eV": 5.67, "below_conduction_band_eV": 0.91, "kind": "electron localised at the defect"}], "formation_energy_with_fermi_level_at_valence_band_top_eV": {"+1": -0.88, "0": 4.78}, "formation_energy_with_fermi_level_in_mid_gap_eV": 2.41, "growth_for_these_energies": {"favours_the_defect": "most", "chemical_potentials_from_elements_at_0_K_eV": {"Cl": -2.89, "O": -5.42}, "in_equilibrium_with": ["the phases into which the crystal would decompose, in its place", "solid Al₂O₃ from the Materials Project", "solid ScAl₃ from the Materials Project", "solid ScOCl (structure by analogy)"]}, "unpaired_electrons": {"+1": 0, "0": 1}, "capture_of_a_carrier": {"charge_before": 0, "captures": "hole", "zero_phonon_line_eV": 5.66, "relaxation_energy_eV": 0.86, "mean_phonon_energy_meV": 70, "huang_rhys_factor": 12.4, "classical_barrier_to_nonradiative_capture_eV": 6.7, "emission_peak_if_radiative_eV": 4.8, "emission_width_at_300_K_eV": 0.62}}, "ground_state": {"method": "r²SCAN", "program": "our DFT code", "energy_above_hull_meV_per_atom": 15, "magnetic_order": "none"}, "notes_on_the_results": {"notes": ["Aligned by the mean electrostatic potential, HSE06's valence-band top lies 0.77 eV below r²SCAN's, and its conduction-band bottom 0.59 eV above r²SCAN's, whose gap is 5.22 eV with the supercell's settings. Unless it is said below, a deep level stays put while those edges move, so its depth changes by that edge's shift.", "The formation energies and levels are from single points in our DFT code with r²SCAN, at the same k-point, on the structures that VASP relaxed: the perfect cell's and the defect's at a charge of +1, and also as the trapped electron distorts it. The elements' energies are our DFT code's too, as the chemical potentials are. The structures, the spins, the orbitals that decide which states count and the relaxation that follows a capture are VASP's. So are r²SCAN's own gap and band edges above, and the energy by which the perfect crystal traps a carrier, which therefore compares only roughly with the energies here.", "At the level (+1/0) the electron is localised on a pair of Sc that were 3.14 Å apart. Its energy is taken from the orbital that it fills, in the distorted cell with that orbital empty, since r²SCAN would spread it out, and moves with the conduction-band bottom from r²SCAN to HSE06. It isn't known whether the defect can turn negative, since no starting structure put a second electron into the first one's distortion.", "At a charge of +1, it has 2 Al at 2.22 Å and 2 Sc at 2.35 to 2.43 Å, where O had 2 Al at 1.91 Å and 2 Sc at 2.06 to 2.13 Å. At a charge of 0 the defect has the localised electron. It is shared by two Sc, which close from 3.14 to 2.95 Å and hold 46% and 39% of its orbital.", "These energies put the crystal 15 meV per atom above its competing phases of other formulas, which is within the functional's error, so it is taken as level with them, which narrows the chemical potentials' range or fixes them.", "At a charge of 0 the defect can capture a hole from the valence-band top, which frees 5.66 eV. The atoms then move, by 1.4 amu^½ Å in mass-weighted distance, and give 0.86 eV to phonons, so the emission peaks at 4.80 eV. Of that relaxation, 0.34 eV is the correction for the cell's size, mostly for the ions' polarisation beyond it. The motion and its forces are only those within the cell. By the forces that set off that motion, the phonons' mean energy is 70 meV, and so the Huang–Rhys factor is 12. That makes the band 0.58 eV wide at half its height in the cold, and 0.62 eV at 300 K. The two states' parabolas cross 6.7 eV up, which is the classical barrier to capture without light. Any error in HSE06's gap passes into these energies. Stiff modes rule the phonons' mean energy, so the Huang–Rhys factor is a lower bound. The hole is taken from its band's edge, though by this method it first traps itself in this crystal, by 0.43 eV, which would lower the zero-phonon line by as much. In our tests in GaN, this method's emission peaks were 0.15 to 0.9 eV too low.", "At a charge of −1 the extra electrons spread widely from each of the search's usual starting structures that settled in PBEsol, whose conduction band lies too low. So four distorted starting structures were relaxed again at a k-point where that band lies 0.13 eV higher. None gave a settled structure with those electrons localised in the gap. A DX centre isn't ruled out.", "By this method an electron also traps itself in the perfect crystal, by 0.58 eV, so no more than the rest of its depth binds it to the defect.", "Cl₂ and O₂ are taken as no richer than at 1000 K and 1 bar, and all else is at 0 K. With the Fermi level less than 0.88 eV above the valence-band top its energy is below zero, so it would form until it had pushed the Fermi level back.", "Only the nearest neighbours are listed, so longer bonds may be left out. HSE06 often makes so wide a gap too narrow, by a few tenths of an eV or, in the widest, by over 2 eV, so levels may lie further from one edge or both than is given, and one just inside the true gap may be missed. The edges' error also passes into the formation energies of charged states, and of those with a shallow or localised carrier."]}, "run_times": {"this_property": ["Our DFT code, r²SCAN single point, 4 runs: from 7 s (20 atoms, 72 k-points) to 27 s (80 atoms, 1 k-point, charged cell) on 4 vCPUs, summing to 75 s.", "Our DFT code, HSE06 single point with band energies (20 atoms, 36 k-points, bands at 4 k-points): 47 s on 16 vCPUs (AMD EPYC).", "Our DFT code, r²SCAN single point with band energies, 2 runs (20 atoms, 96 k-points): 12 s (bands at 14 k-points) and 13 s (bands at 4 k-points) on 4 vCPUs.", "Our DFT code, r²SCAN DFPT Γ-point phonons, permittivity and Born charges with their ground state (20 atoms, 72 k-points, further k-points of its own for the field's response): 28 s on 16 vCPUs (AMD EPYC).", "pydefect, finite-size charge corrections, 15 runs: 1 to 3 s each on 4 vCPUs, summing to 32 s.", "Its runs, timed or not, include those on the perfect crystal, and any on an element, but not those behind its hull of competing phases."]}}